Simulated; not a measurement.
{"formula": "Sr3ZnPdO6", "space_group": "R-3c", "property": "lattice thermal conductivity", "of": {"temperature_K": 300}, "method": {"name": "the phonons' Boltzmann equation with three-phonon, four-phonon and isotope scattering, and wave-like tunnelling between branches, on forces from r²SCAN", "program": "The DFT code, phono3py 4.13 and FourPhonon 1.3, with our own scripts for the force constants", "known_error": "In our test of r²SCAN near 300 K on 7 crystals with such strongly damped phonons, it was typically a factor of 1.4 from the measured value, and mostly too low."}, "notes": ["The crystal is taken as perfectly ordered, and any mixing of its elements on one kind of site, as in a solid solution, would usually lower the conductivity, and greatly if their masses differ widely.", "The conductivity is a mean over directions, for the perfect lattice as it is at 0 K, whether or not that survives to this temperature.", "The force constants were fitted to the forces in 64 randomly displaced supercells, with Born charges found by perturbation theory with r²SCAN.", "The strongest bonds set the cubic forces' share, which says little of a loosely held atom.", "The carriers' medians are weighted by the heat that each mode carries, and that of the free path needn't be the product of the other two. These medians follow whichever modes still carry the heat, so more scattering can raise them.", "Branches are counted from the lowest at each wavevector.", "The phonons' mesh has 375 wavevectors, and a listed mode's share of the heat is that of all its equivalent wavevectors together. The modes nearest Γ also stand for the longer waves that the mesh misses, so their shares, and those of the lowest frequencies, depend on the mesh.", "Tunnelling between branches is in the conductivity, and is left out of the shares of the heat and of the medians.", "Wavevectors q are in the reciprocal axes of the conventional cell.", "The remaining notes are on the crystal's structure and ground state.", "The gap of an oxide of Zn, Cd, In or tetravalent Sn in r²SCAN is often half the real one."], "caution": "Some of these results are doubtful; see the notes after them.", "values": {"conductivity_W_per_m_K": 2.5, "conductivity_by_axis_W_per_m_K": {"a": 2.1, "b": 2.1, "c": 3.3}, "isotopically_pure_conductivity_W_per_m_K": 2.5, "conductivity_in_100_nm_grains_W_per_m_K": 2.1, "conductivity_by_axis_within_one_100_nm_grain_W_per_m_K": {"a": 1.8, "b": 1.8, "c": 2.9}, "frequency_below_which_heat_is_carried_in_100_nm_grains_cm-1": {"50%": 73, "90%": 263}, "percent_of_heat_by_the_lowest_three_branches_in_100_nm_grains": 66, "lattice_thermal_diffusivity_mm2_per_s": 0.98, "isochoric_heat_capacity_MJ_per_m3_K": 2.56, "heat_carriers": {"median_free_path_nm": 13, "median_speed_km_per_s": 3.0, "median_lifetime_ps": 3.8, "percent_of_heat_capacity_that_carries_half_the_heat": 0.7}, "frequency_below_which_heat_is_carried_cm-1": {"50%": 58, "90%": 218}, "percent_of_heat_by_frequency_cm-1": {"0 to 50": 41, "50 to 100": 34, "100 to 150": 8, "150 to 200": 6, "200 to 250": 4, "250 to 300": 1, "300 to 350": 1, "350 to 400": 1, "over 400": 5}, "percent_of_heat_by_branch": {"1": 16, "2": 30, "3": 26, "4": 2, "5": 2, "6": 1, "7 to 66": 24}, "modes_that_carry_the_most_heat": [{"branch": 3, "at": "q = (1/5, 0, 0)", "equivalent_wavevectors": 6, "frequency_cm-1": 46, "speed_km_per_s": 5.7, "lifetime_ps": 12, "percent_of_heat": 8.4}, {"branch": 2, "at": "q = (1/5, 0, 0)", "equivalent_wavevectors": 6, "frequency_cm-1": 26, "speed_km_per_s": 3.2, "lifetime_ps": 20, "percent_of_heat": 4.8}, {"branch": 2, "at": "q = (1/5, 0, 1/5)", "equivalent_wavevectors": 6, "frequency_cm-1": 36, "speed_km_per_s": 3.6, "lifetime_ps": 18, "percent_of_heat": 4.3}, {"branch": 2, "at": "q = (0, 1/5, 1/5)", "equivalent_wavevectors": 6, "frequency_cm-1": 36, "speed_km_per_s": 3.5, "lifetime_ps": 15, "percent_of_heat": 3.5}, {"branch": 3, "at": "q = (0, 1/5, 1/5)", "equivalent_wavevectors": 6, "frequency_cm-1": 55, "speed_km_per_s": 5.3, "lifetime_ps": 6.1, "percent_of_heat": 3.2}, {"branch": 3, "at": "q = (0, 0, 1/5)", "equivalent_wavevectors": 2, "frequency_cm-1": 38, "speed_km_per_s": 6.2, "lifetime_ps": 13, "percent_of_heat": 2.8}, {"branch": 1, "at": "q = (1/5, 0, 1/5)", "equivalent_wavevectors": 6, "frequency_cm-1": 31, "speed_km_per_s": 3.1, "lifetime_ps": 15, "percent_of_heat": 2.6}, {"branch": 1, "at": "q = (1/5, 0, 0)", "equivalent_wavevectors": 6, "frequency_cm-1": 22, "speed_km_per_s": 2.6, "lifetime_ps": 12, "percent_of_heat": 2.0}], "heat_capacity_weighted_anharmonic_linewidth_percent_of_frequency": 4.5, "cubic_forces_at_classical_thermal_displacements_percent_of_harmonic": 15, "four_phonon_percent_of_heat_carrying_phonons_scattering": 11, "tunnelling_percent_of_conductivity": 24}, "structure": {"cell": {"a": 9.607, "c": 11.12}, "sites": [["Sr", "18e", 0.3658, 0, 0.25], ["Zn", "6a", 0, 0, 0.25], ["Pd", "6b", 0, 0, 0], ["O", "36f", 0.0211, 0.1731, 0.3871]], "relaxed_in": "r²SCAN", "starting_structure": "a guess, made by putting other elements into another crystal's structure, and relaxing or resizing it with learned potentials"}, "ground_state": {"method": "r²SCAN", "program": "dft", "energy_above_hull_meV_per_atom": 0, "magnetic_order": "none"}, "notes_on_the_results": {"notes": ["The conductivity would be 11% higher without four-phonon scattering, and unchanged in the relaxation-time approximation.", "Our own correction for the longest sound waves, which phono3py's mesh samples poorly, gives 12% of the conductivity.", "The grains' walls are taken to scatter every phonon. The conductivity in grains includes 0.60 W/(m K) of tunnelling, which was calculated again with the walls' scattering added to the modes' widths. The values by axis within one grain include tunnelling.", "Tunnelling isn't calculated again for the mean values without four-phonon scattering and with one isotope of each element, but is held at 0.60 W/(m K).", "By the fitted force constants, the lowest optical mode at Γ is 106 cm⁻¹, moving the atoms mostly perpendicular to c, with 59% of its kinetic energy on Zn and 37% on Sr; and the lowest mode of the waves that double the cell, at q = (0, 1/2, 1), is 52 cm⁻¹, with 54% of its kinetic energy on O and 46% on Sr. A mode can be low because its atoms are heavy, so these shares needn't show which atom is held most loosely.", "At 300 K its phonons are strongly damped. Heat then also shifts their frequencies, which is left out, and can change the value by a third or more.", "A separate calculation of its harmonic spectrum, by frozen waves, found no imaginary mode at its own wavevectors."]}, "run_times": {"this_property": ["Drawing of randomly displaced supercells: 3 s on 4 vCPUs (AMD EPYC).", "r²SCAN single point, 56 runs: from 8 s (88 atoms, 4 k-points) to 33 s (110 atoms, 2×2×2 k-mesh) on 16 vCPUs (AMD EPYC), summing to 15 min.", "r²SCAN single point, 12 runs (66 atoms, 4 k-points): 17 to 29 s each on 4 vCPUs (AMD EPYC), summing to 4.0 min.", "r²SCAN DFPT permittivity and Born charges with their ground state (22 atoms, 54 k-points, further k-points of its own for the field's response): 19 s on 16 vCPUs (AMD EPYC).", "phono3py and FourPhonon, phonon Boltzmann transport with three-phonon scattering and randomly sampled four-phonon processes, after a fit of force constants to given forces (22 atoms, 375 three-phonon q-points): 13 min on 16 vCPUs (Intel Xeon).", "Together these used 7.7 vCPU-hours."]}}